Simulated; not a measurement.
{"series": "A free film of HfO2, 6 layers of cations thick, with 4 in each, at its crystal's own lattice, doped with 1 × (1 Nb for Hf and 1 N for O) in the cell", "what_changes": "the phase and its face", "about": "These values are gathered from the members' own records, and the series may have further members that aren't given here. A pair of members is compared in the methods that have both. The methods disagree on it if two put it in opposite orders, each by more than any stated margin, and it's otherwise too close to tell if one is within that margin. Signs are counted likewise. A percentage is null where the mean size is within the margin. Agreement between methods doesn't show that they're right.", "quantities": [{"quantity": "the segregation energy from the middle to the top layer, in eV for each atom of the first-named dopant", "methods_and_checks": ["Single points, in VASP unless another code is named, on r²SCAN+rVV10 structures that the learned potential PET-MAD searched, at 0 K with static nuclei. One-shot HSE06 is HSE06's energy and levels on r²SCAN+rVV10's orbitals, without self-consistency. Each member is in the lowest form that was found to keep its phase and its dopants' depth, and their sites in those needn't be alike. r²SCAN+rVV10's segregation energies, against 4 estimated from annealed surfaces (Y in ZrO2 and Al2O3, Ca in MgO and Mg in Al2O3): 143% off on average (our mark is 50%), and 3 are too large in size; 4 of 4 have the right sign. This missed our marks. Their trends across dopants, and the solution energies, are unchecked. A search with twice the effort, from another seed, found a lower form, by over 0.05 eV a cell, in 3 of 35 of the dopants' depths that keep their phase. The largest gain was 1.05 eV a cell, or 70% of their mean solution energy."], "members": [{"member": "monoclinic (P2₁/c), (-111)", "r²SCAN+rVV10": -0.494, "r²SCAN": -0.499, "PBEsol": -0.48, "LDA": -0.491, "one-shot HSE06": -0.513}, {"member": "monoclinic (P2₁/c), (001)", "note": "Its record lists doubts.", "r²SCAN+rVV10": -0.752, "r²SCAN": -0.751, "PBEsol": -0.828, "LDA": -0.885, "one-shot HSE06": -0.861}, {"member": "polar orthorhombic (Pca2₁), (001), with 2 × (OH⁻ added on the polarisation's positive face and H⁺ added on its negative one)", "note": "Its record lists doubts. Its top is the polarisation's negative face.", "r²SCAN+rVV10": -1.368, "r²SCAN": -1.393, "PBEsol": -1.235, "LDA": -1.187, "one-shot HSE06": -1.339}, {"member": "polar orthorhombic (Pca2₁), (100)", "note": "Its record lists doubts.", "r²SCAN+rVV10": -0.888, "r²SCAN": -0.87, "PBEsol": -0.814, "LDA": -0.826, "one-shot HSE06": -0.855}, {"member": "tetragonal (P4₂/nmc), (101)", "note": "Its record lists doubts.", "r²SCAN+rVV10": -0.292, "r²SCAN": -0.325, "PBEsol": -0.311, "LDA": -0.26, "one-shot HSE06": -0.342}], "agreement": {"margin": 0.03, "all methods": {"on_each_member's_sign": {"agree": 5, "disagree": 0}, "on_each_pair's_order": {"agree": 9, "disagree": 1}}, "r²SCAN against r²SCAN+rVV10": {"on_each_member's_sign": {"agree": 5, "disagree": 0}, "on_each_pair's_order": {"agree": 10, "disagree": 0}, "mean_difference": -0.0088, "mean_absolute_difference_as_percent_of_the_mean_size": 2.2, "mean_absolute_difference_in_changes_between_members_as_percent_of_their_mean_size": 5.0}, "PBEsol against r²SCAN+rVV10": {"on_each_member's_sign": {"agree": 5, "disagree": 0}, "on_each_pair's_order": {"agree": 9, "disagree": 0, "too_close_to_tell": 1}, "mean_difference": 0.0252, "mean_absolute_difference_as_percent_of_the_mean_size": 8.3, "mean_absolute_difference_in_changes_between_members_as_percent_of_their_mean_size": 20.1}, "LDA against r²SCAN+rVV10": {"on_each_member's_sign": {"agree": 5, "disagree": 0}, "on_each_pair's_order": {"agree": 9, "disagree": 1}, "mean_difference": 0.029, "mean_absolute_difference_as_percent_of_the_mean_size": 10.8, "mean_absolute_difference_in_changes_between_members_as_percent_of_their_mean_size": 27.0}, "one-shot HSE06 against r²SCAN+rVV10": {"on_each_member's_sign": {"agree": 5, "disagree": 0}, "on_each_pair's_order": {"agree": 9, "disagree": 0, "too_close_to_tell": 1}, "mean_difference": -0.0232, "mean_absolute_difference_as_percent_of_the_mean_size": 6.3, "mean_absolute_difference_in_changes_between_members_as_percent_of_their_mean_size": 14.3}}}, {"quantity": "the segregation energy from the middle to the second layer, in eV for each atom of the first-named dopant", "methods_and_checks": ["Single points, in VASP unless another code is named, on r²SCAN+rVV10 structures that the learned potential PET-MAD searched, at 0 K with static nuclei. One-shot HSE06 is HSE06's energy and levels on r²SCAN+rVV10's orbitals, without self-consistency. Each member is in the lowest form that was found to keep its phase and its dopants' depth, and their sites in those needn't be alike. r²SCAN+rVV10's segregation energies, against 4 estimated from annealed surfaces (Y in ZrO2 and Al2O3, Ca in MgO and Mg in Al2O3): 143% off on average (our mark is 50%), and 3 are too large in size; 4 of 4 have the right sign. This missed our marks. Their trends across dopants, and the solution energies, are unchecked. A search with twice the effort, from another seed, found a lower form, by over 0.05 eV a cell, in 3 of 35 of the dopants' depths that keep their phase. The largest gain was 1.05 eV a cell, or 70% of their mean solution energy."], "members": [{"member": "monoclinic (P2₁/c), (-111)", "r²SCAN+rVV10": -0.154, "r²SCAN": -0.156, "PBEsol": -0.161, "LDA": -0.185, "one-shot HSE06": -0.177}, {"member": "monoclinic (P2₁/c), (001)", "note": "Its record lists doubts.", "r²SCAN+rVV10": -0.097, "r²SCAN": -0.104, "PBEsol": -0.086, "LDA": -0.077, "one-shot HSE06": -0.113}, {"member": "polar orthorhombic (Pca2₁), (100)", "note": "Its record lists doubts.", "r²SCAN+rVV10": -0.181, "r²SCAN": -0.18, "PBEsol": -0.166, "LDA": -0.165, "one-shot HSE06": -0.183}, {"member": "tetragonal (P4₂/nmc), (101)", "note": "Its record lists doubts.", "r²SCAN+rVV10": -0.115, "r²SCAN": -0.149, "PBEsol": -0.132, "LDA": -0.097, "one-shot HSE06": -0.185}], "agreement": {"margin": 0.03, "all methods": {"on_each_member's_sign": {"agree": 4, "disagree": 0}, "on_each_pair's_order": {"agree": 2, "disagree": 0, "too_close_to_tell": 4}}, "r²SCAN against r²SCAN+rVV10": {"on_each_member's_sign": {"agree": 4, "disagree": 0}, "on_each_pair's_order": {"agree": 3, "disagree": 0, "too_close_to_tell": 3}, "mean_difference": -0.0105, "mean_absolute_difference_as_percent_of_the_mean_size": 8.0, "mean_absolute_difference_in_changes_between_members_as_percent_of_their_mean_size": 37.8}, "PBEsol against r²SCAN+rVV10": {"on_each_member's_sign": {"agree": 4, "disagree": 0}, "on_each_pair's_order": {"agree": 3, "disagree": 0, "too_close_to_tell": 3}, "mean_difference": 0.0005, "mean_absolute_difference_as_percent_of_the_mean_size": 9.1, "mean_absolute_difference_in_changes_between_members_as_percent_of_their_mean_size": 39.2}, "LDA against r²SCAN+rVV10": {"on_each_member's_sign": {"agree": 4, "disagree": 0}, "on_each_pair's_order": {"agree": 4, "disagree": 0, "too_close_to_tell": 2}, "mean_difference": 0.00575, "mean_absolute_difference_as_percent_of_the_mean_size": 15.5, "mean_absolute_difference_in_changes_between_members_as_percent_of_their_mean_size": 53.3}, "one-shot HSE06 against r²SCAN+rVV10": {"on_each_member's_sign": {"agree": 4, "disagree": 0}, "on_each_pair's_order": {"agree": 2, "disagree": 0, "too_close_to_tell": 4}, "mean_difference": -0.0277, "mean_absolute_difference_as_percent_of_the_mean_size": 20.3, "mean_absolute_difference_in_changes_between_members_as_percent_of_their_mean_size": 72.5}}}, {"quantity": "the segregation energy from the second to the top layer, in eV for each atom of the first-named dopant", "methods_and_checks": ["Single points, in VASP unless another code is named, on r²SCAN+rVV10 structures that the learned potential PET-MAD searched, at 0 K with static nuclei. One-shot HSE06 is HSE06's energy and levels on r²SCAN+rVV10's orbitals, without self-consistency. Each member is in the lowest form that was found to keep its phase and its dopants' depth, and their sites in those needn't be alike. r²SCAN+rVV10's segregation energies, against 4 estimated from annealed surfaces (Y in ZrO2 and Al2O3, Ca in MgO and Mg in Al2O3): 143% off on average (our mark is 50%), and 3 are too large in size; 4 of 4 have the right sign. This missed our marks. Their trends across dopants, and the solution energies, are unchecked. A search with twice the effort, from another seed, found a lower form, by over 0.05 eV a cell, in 3 of 35 of the dopants' depths that keep their phase. The largest gain was 1.05 eV a cell, or 70% of their mean solution energy."], "members": [{"member": "monoclinic (P2₁/c), (-111)", "r²SCAN+rVV10": -0.34, "r²SCAN": -0.343, "PBEsol": -0.319, "LDA": -0.306, "one-shot HSE06": -0.336}, {"member": "monoclinic (P2₁/c), (001)", "note": "Its record lists doubts.", "r²SCAN+rVV10": -0.655, "r²SCAN": -0.646, "PBEsol": -0.742, "LDA": -0.807, "one-shot HSE06": -0.748}, {"member": "polar orthorhombic (Pca2₁), (100)", "note": "Its record lists doubts.", "r²SCAN+rVV10": -0.708, "r²SCAN": -0.69, "PBEsol": -0.648, "LDA": -0.661, "one-shot HSE06": -0.672}, {"member": "tetragonal (P4₂/nmc), (101)", "note": "Its record lists doubts.", "r²SCAN+rVV10": -0.177, "r²SCAN": -0.176, "PBEsol": -0.179, "LDA": -0.163, "one-shot HSE06": -0.157}], "agreement": {"margin": 0.03, "all methods": {"on_each_member's_sign": {"agree": 4, "disagree": 0}, "on_each_pair's_order": {"agree": 5, "disagree": 1}}, "r²SCAN against r²SCAN+rVV10": {"on_each_member's_sign": {"agree": 4, "disagree": 0}, "on_each_pair's_order": {"agree": 6, "disagree": 0}, "mean_difference": 0.00625, "mean_absolute_difference_as_percent_of_the_mean_size": 1.6, "mean_absolute_difference_in_changes_between_members_as_percent_of_their_mean_size": 3.7}, "PBEsol against r²SCAN+rVV10": {"on_each_member's_sign": {"agree": 4, "disagree": 0}, "on_each_pair's_order": {"agree": 5, "disagree": 1}, "mean_difference": -0.002, "mean_absolute_difference_as_percent_of_the_mean_size": 9.0, "mean_absolute_difference_in_changes_between_members_as_percent_of_their_mean_size": 24.3}, "LDA against r²SCAN+rVV10": {"on_each_member's_sign": {"agree": 4, "disagree": 0}, "on_each_pair's_order": {"agree": 5, "disagree": 1}, "mean_difference": -0.0143, "mean_absolute_difference_as_percent_of_the_mean_size": 13.1, "mean_absolute_difference_in_changes_between_members_as_percent_of_their_mean_size": 32.3}, "one-shot HSE06 against r²SCAN+rVV10": {"on_each_member's_sign": {"agree": 4, "disagree": 0}, "on_each_pair's_order": {"agree": 5, "disagree": 1}, "mean_difference": -0.00825, "mean_absolute_difference_as_percent_of_the_mean_size": 8.1, "mean_absolute_difference_in_changes_between_members_as_percent_of_their_mean_size": 21.1}}}, {"quantity": "the solution energy in the middle, against the dopants' and the host's own compounds, in eV for each atom of the first-named dopant", "methods_and_checks": ["Single points, in VASP unless another code is named, on r²SCAN+rVV10 structures that the learned potential PET-MAD searched, at 0 K with static nuclei. One-shot HSE06 is HSE06's energy and levels on r²SCAN+rVV10's orbitals, without self-consistency. Each member is in the lowest form that was found to keep its phase and its dopants' depth, and their sites in those needn't be alike. r²SCAN+rVV10's segregation energies, against 4 estimated from annealed surfaces (Y in ZrO2 and Al2O3, Ca in MgO and Mg in Al2O3): 143% off on average (our mark is 50%), and 3 are too large in size; 4 of 4 have the right sign. This missed our marks. Their trends across dopants, and the solution energies, are unchecked. A search with twice the effort, from another seed, found a lower form, by over 0.05 eV a cell, in 3 of 35 of the dopants' depths that keep their phase. The largest gain was 1.05 eV a cell, or 70% of their mean solution energy."], "members": [{"member": "monoclinic (P2₁/c), (-111)", "r²SCAN+rVV10": 0.566, "r²SCAN": 0.545, "PBEsol": 0.559, "LDA": 0.599, "one-shot HSE06": 0.577}, {"member": "monoclinic (P2₁/c), (001)", "note": "Its record lists doubts.", "r²SCAN+rVV10": 0.564, "r²SCAN": 0.55, "PBEsol": 0.572, "LDA": 0.613, "one-shot HSE06": 0.585}, {"member": "polar orthorhombic (Pca2₁), (001), with 2 × (OH⁻ added on the polarisation's positive face and H⁺ added on its negative one)", "note": "Its record lists doubts. Its top is the polarisation's negative face.", "r²SCAN+rVV10": 0.563, "r²SCAN": 0.547, "PBEsol": 0.551, "LDA": 0.58, "one-shot HSE06": 0.576}, {"member": "polar orthorhombic (Pca2₁), (100)", "note": "Its record lists doubts.", "r²SCAN+rVV10": 0.551, "r²SCAN": 0.511, "PBEsol": 0.562, "LDA": 0.635, "one-shot HSE06": 0.516}, {"member": "tetragonal (P4₂/nmc), (101)", "note": "Its record lists doubts.", "r²SCAN+rVV10": 0.56, "r²SCAN": 0.542, "PBEsol": 0.585, "LDA": 0.621, "one-shot HSE06": 0.57}], "agreement": {"margin": 0.03, "all methods": {"on_each_member's_sign": {"agree": 5, "disagree": 0}, "on_each_pair's_order": {"agree": 0, "disagree": 2, "too_close_to_tell": 8}}, "r²SCAN against r²SCAN+rVV10": {"on_each_member's_sign": {"agree": 5, "disagree": 0}, "on_each_pair's_order": {"agree": 0, "disagree": 0, "too_close_to_tell": 10}, "mean_difference": -0.0218, "mean_absolute_difference_as_percent_of_the_mean_size": 3.9, "mean_absolute_difference_in_changes_between_members_as_percent_of_their_mean_size": null}, "PBEsol against r²SCAN+rVV10": {"on_each_member's_sign": {"agree": 5, "disagree": 0}, "on_each_pair's_order": {"agree": 0, "disagree": 0, "too_close_to_tell": 10}, "mean_difference": 0.005, "mean_absolute_difference_as_percent_of_the_mean_size": 2.2, "mean_absolute_difference_in_changes_between_members_as_percent_of_their_mean_size": null}, "LDA against r²SCAN+rVV10": {"on_each_member's_sign": {"agree": 5, "disagree": 0}, "on_each_pair's_order": {"agree": 0, "disagree": 0, "too_close_to_tell": 10}, "mean_difference": 0.0488, "mean_absolute_difference_as_percent_of_the_mean_size": 8.7, "mean_absolute_difference_in_changes_between_members_as_percent_of_their_mean_size": null}, "one-shot HSE06 against r²SCAN+rVV10": {"on_each_member's_sign": {"agree": 5, "disagree": 0}, "on_each_pair's_order": {"agree": 0, "disagree": 0, "too_close_to_tell": 10}, "mean_difference": 0.004, "mean_absolute_difference_as_percent_of_the_mean_size": 3.2, "mean_absolute_difference_in_changes_between_members_as_percent_of_their_mean_size": null}}}, {"quantity": "the solution energy in the top layer, against the dopants' and the host's own compounds, in eV for each atom of the first-named dopant", "methods_and_checks": ["Single points, in VASP unless another code is named, on r²SCAN+rVV10 structures that the learned potential PET-MAD searched, at 0 K with static nuclei. One-shot HSE06 is HSE06's energy and levels on r²SCAN+rVV10's orbitals, without self-consistency. Each member is in the lowest form that was found to keep its phase and its dopants' depth, and their sites in those needn't be alike. r²SCAN+rVV10's segregation energies, against 4 estimated from annealed surfaces (Y in ZrO2 and Al2O3, Ca in MgO and Mg in Al2O3): 143% off on average (our mark is 50%), and 3 are too large in size; 4 of 4 have the right sign. This missed our marks. Their trends across dopants, and the solution energies, are unchecked. A search with twice the effort, from another seed, found a lower form, by over 0.05 eV a cell, in 3 of 35 of the dopants' depths that keep their phase. The largest gain was 1.05 eV a cell, or 70% of their mean solution energy."], "members": [{"member": "monoclinic (P2₁/c), (-111)", "r²SCAN+rVV10": 0.072, "r²SCAN": 0.046, "PBEsol": 0.079, "LDA": 0.107, "one-shot HSE06": 0.064}, {"member": "monoclinic (P2₁/c), (001)", "note": "Its record lists doubts.", "r²SCAN+rVV10": -0.188, "r²SCAN": -0.201, "PBEsol": -0.256, "LDA": -0.272, "one-shot HSE06": -0.276}, {"member": "polar orthorhombic (Pca2₁), (001), with 2 × (OH⁻ added on the polarisation's positive face and H⁺ added on its negative one)", "note": "Its record lists doubts. Its top is the polarisation's negative face.", "r²SCAN+rVV10": -0.805, "r²SCAN": -0.846, "PBEsol": -0.684, "LDA": -0.607, "one-shot HSE06": -0.764}, {"member": "polar orthorhombic (Pca2₁), (100)", "note": "Its record lists doubts.", "r²SCAN+rVV10": -0.337, "r²SCAN": -0.359, "PBEsol": -0.251, "LDA": -0.191, "one-shot HSE06": -0.339}, {"member": "tetragonal (P4₂/nmc), (101)", "note": "Its record lists doubts.", "r²SCAN+rVV10": 0.268, "r²SCAN": 0.217, "PBEsol": 0.274, "LDA": 0.361, "one-shot HSE06": 0.228}], "agreement": {"margin": 0.03, "all methods": {"on_each_member's_sign": {"agree": 5, "disagree": 0}, "on_each_pair's_order": {"agree": 9, "disagree": 1}}, "r²SCAN against r²SCAN+rVV10": {"on_each_member's_sign": {"agree": 5, "disagree": 0}, "on_each_pair's_order": {"agree": 10, "disagree": 0}, "mean_difference": -0.0306, "mean_absolute_difference_as_percent_of_the_mean_size": 9.2, "mean_absolute_difference_in_changes_between_members_as_percent_of_their_mean_size": 3.7}, "PBEsol against r²SCAN+rVV10": {"on_each_member's_sign": {"agree": 5, "disagree": 0}, "on_each_pair's_order": {"agree": 9, "disagree": 0, "too_close_to_tell": 1}, "mean_difference": 0.0304, "mean_absolute_difference_as_percent_of_the_mean_size": 17.2, "mean_absolute_difference_in_changes_between_members_as_percent_of_their_mean_size": 17.9}, "LDA against r²SCAN+rVV10": {"on_each_member's_sign": {"agree": 5, "disagree": 0}, "on_each_pair's_order": {"agree": 9, "disagree": 1}, "mean_difference": 0.0776, "mean_absolute_difference_as_percent_of_the_mean_size": 33.3, "mean_absolute_difference_in_changes_between_members_as_percent_of_their_mean_size": 26.4}, "one-shot HSE06 against r²SCAN+rVV10": {"on_each_member's_sign": {"agree": 5, "disagree": 0}, "on_each_pair's_order": {"agree": 10, "disagree": 0}, "mean_difference": -0.0194, "mean_absolute_difference_as_percent_of_the_mean_size": 10.7, "mean_absolute_difference_in_changes_between_members_as_percent_of_their_mean_size": 11.6}}}, {"quantity": "the change in the top's vacuum level over the bottom's, with the dopants in the top layer, in eV", "methods_and_checks": [{"for": ["monoclinic (P2₁/c), (-111)", "monoclinic (P2₁/c), (001)", "polar orthorhombic (Pca2₁), (100)", "tetragonal (P4₂/nmc), (101)"], "about": "Single points, in VASP unless another code is named, on r²SCAN+rVV10 structures that the learned potential PET-MAD searched, at 0 K with static nuclei. One-shot HSE06 is HSE06's energy and levels on r²SCAN+rVV10's orbitals, without self-consistency. Each member is in the lowest form that was found to keep its phase and its dopants' depth, and their sites in those needn't be alike. It hasn't been checked against measurements. A search with twice the effort, from another seed, found a lower form, by over 0.05 eV a cell, in 3 of 35 of the dopants' depths that keep their phase. The largest gain was 1.05 eV a cell, or 70% of their mean solution energy. A doped film often has several nearly tied forms, and which is lowest can change the vacuum's step by 1 eV, or as much as its whole size."}, {"for": ["polar orthorhombic (Pca2₁), (001), with 2 × (OH⁻ added on the polarisation's positive face and H⁺ added on its negative one)"], "about": "Single points, in VASP unless another code is named, on r²SCAN+rVV10 structures that the learned potential PET-MAD searched, at 0 K with static nuclei. One-shot HSE06 is HSE06's energy and levels on r²SCAN+rVV10's orbitals, without self-consistency. Each member is in the lowest form that was found to keep its phase and its dopants' depth, and their sites in those needn't be alike. It hasn't been checked against measurements. A search with twice the effort, from another seed, found a lower form, by over 0.05 eV a cell, in 3 of 35 of the dopants' depths that keep their phase. The largest gain was 1.05 eV a cell, or 70% of their mean solution energy. With hydrogen on the faces, the levels depend on which of several nearly tied arrangements is lowest. In 33 of our first 94 watered films with several forms, those within 0.1 eV of each other differed by over 0.5 eV in the vacuum's step, and by up to 1.9 eV, or 30% of an ionisation energy. A doped film often has several nearly tied forms, and which is lowest can change the vacuum's step by 1 eV, or as much as its whole size."}], "members": [{"member": "monoclinic (P2₁/c), (-111)", "r²SCAN+rVV10": -0.22, "r²SCAN": -0.22, "PBEsol": -0.19, "LDA": -0.2}, {"member": "monoclinic (P2₁/c), (001)", "note": "Its record lists doubts. ", "r²SCAN+rVV10": 0.0, "r²SCAN": 0.0, "PBEsol": -0.02, "LDA": -0.01}, {"member": "polar orthorhombic (Pca2₁), (001), with 2 × (OH⁻ added on the polarisation's positive face and H⁺ added on its negative one)", "note": "Its record lists doubts. Its top is the polarisation's negative face.", "r²SCAN+rVV10": 1.11, "r²SCAN": 1.11, "PBEsol": 1.08, "LDA": 1.1}, {"member": "polar orthorhombic (Pca2₁), (100)", "note": "Its record lists doubts.", "r²SCAN+rVV10": -0.29, "r²SCAN": -0.28, "PBEsol": -0.26, "LDA": -0.26}, {"member": "tetragonal (P4₂/nmc), (101)", "note": "Its record lists doubts.", "r²SCAN+rVV10": -0.09, "r²SCAN": -0.09, "PBEsol": -0.08, "LDA": -0.08}], "agreement": {"margin": 0.05, "all methods": {"on_each_member's_sign": {"agree": 4, "disagree": 0, "too_close_to_tell": 1}, "on_each_pair's_order": {"agree": 10, "disagree": 0}}, "r²SCAN against r²SCAN+rVV10": {"on_each_member's_sign": {"agree": 4, "disagree": 0, "too_close_to_tell": 1}, "on_each_pair's_order": {"agree": 10, "disagree": 0}, "mean_difference": 0.002, "mean_absolute_difference_as_percent_of_the_mean_size": 0.6, "mean_absolute_difference_in_changes_between_members_as_percent_of_their_mean_size": 0.7}, "PBEsol against r²SCAN+rVV10": {"on_each_member's_sign": {"agree": 4, "disagree": 0, "too_close_to_tell": 1}, "on_each_pair's_order": {"agree": 10, "disagree": 0}, "mean_difference": 0.004, "mean_absolute_difference_as_percent_of_the_mean_size": 7.0, "mean_absolute_difference_in_changes_between_members_as_percent_of_their_mean_size": 5.6}, "LDA against r²SCAN+rVV10": {"on_each_member's_sign": {"agree": 4, "disagree": 0, "too_close_to_tell": 1}, "on_each_pair's_order": {"agree": 10, "disagree": 0}, "mean_difference": 0.008, "mean_absolute_difference_as_percent_of_the_mean_size": 4.7, "mean_absolute_difference_in_changes_between_members_as_percent_of_their_mean_size": 3.6}}}]}